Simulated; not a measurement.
{"formula": "BaMo4O8(PO4)2", "space_group": "I-42m", "property": "point defect", "of": {"defect": "Nb on Mo's site"}, "method": {"name": "HSE06 supercell at one k-point, with the atoms held where r²SCAN left them after a search in PBEsol, and corrected for its size", "program": "VASP 6.6.1, with our DFT code for the band gap and the permittivities, and pydefect 0.10.1 for the correction"}, "notes": ["Charges from +1 to −1 were calculated, in a supercell of 92 atoms whose images lie 10.6 Å apart. There, at one mean-value k-point, away from Γ, VASP relaxed nine defect structures with PBEsol, and then, with r²SCAN, the best at each charge that the defect held. A relaxation stops, often at its first step in the second functional, once it is predicted to gain under 4 meV more in the first or 8 meV in the second, and that gain is counted. One that runs out of steps may have up to 50 meV left. The size correction (after Kumagai and Oba) uses a static permittivity of 7.6 to 9.0 by axis.", "Where Nb has a partly filled d or f shell, its levels are less sure, since its structures and spins come from semilocal functionals, and a hybrid too can misplace such a shell.", "This Nb has no valence electron left to give once the defect's charge is −1, so at +1 the further holes are on the host's atoms. Only the nearest neighbours are listed, so longer bonds may be left out.", "In such a compound of Mo, HSE06's gap may be too wide as well as too narrow, and the levels' depths err with it.", "The remaining notes are on the crystal's structure and ground state.", "The gap in r²SCAN is typically 20 to 30% too narrow, by our tests."], "caution": "Some of these results are doubtful; see the notes after them.", "values": {"host_band_gap_eV": 3.21, "stable_charges": [1, 0, -1], "transition_levels": [{"charges": "+1/0", "above_valence_band_eV": 0.77, "below_conduction_band_eV": 2.45}, {"charges": "0/-1", "above_valence_band_eV": 2.33, "below_conduction_band_eV": 0.88}]}, "structure": {"cell": {"a": 7.475, "c": 11.254}, "sites": [["Ba", "2a", 0, 0, 0], ["Mo", "8i", 0.1219, 0.1219, 0.3697], ["P", "4c", 0, 0.5, 0], ["O", "8i", 0.1291, 0.1291, 0.5865], ["O", "8i", 0.1411, 0.1411, 0.2211], ["O", "16j", 0.1144, 0.3744, 0.9222]], "relaxed_in": "r²SCAN", "starting_structure": "a measured one from the Crystallography Open Database"}, "ground_state": {"method": "r²SCAN", "program": "our DFT code", "energy_above_hull_meV_per_atom": 0, "magnetic_order": "none"}, "notes_on_the_results": {"notes": ["VASP then ran HSE06 on three of the defect's structures and on the perfect cell, with the atoms held. Those are the states that were stable in r²SCAN or might become so, with any other spin that lay lowest in PBEsol but that neither of the two could hold, and the hybrid hasn't tested any other charge. The valence-band top is the perfect cell's highest level, moved by r²SCAN's step from its k-point to the true top, and the gap of 3.2 eV is HSE06's by our DFT code.", "As the Fermi level rises through the gap, the defect's charge goes from +1 to 0, then −1. (+1/0) lies 0.77 eV above the valence-band top and 2.45 eV below the conduction-band bottom. (0/−1) lies 2.33 eV above the valence-band top and 0.88 eV below the conduction-band bottom.", "Counting from the valence-band top, the study from r²SCAN's energies, in the same gap, has (+1/0) at 0.99 eV; (0/−1) at 2.24 eV.", "At a charge of −1, it has 5 O at 1.78 to 2.14 Å, where Mo had 5 O at 1.69 to 2.06 Å. At a charge of 0, with one unpaired electron and 81% of the atoms' spin on one Mo, it has 5 O at 1.76 to 2.04 Å, where Mo had 5 O at 1.69 to 2.06 Å. At a charge of +1, it has 5 O at 1.75 to 2.05 Å, where Mo had 5 O at 1.69 to 2.06 Å.", "At a charge of +1, HSE06 leaves a force of 0.9 eV/Å, net of any in the perfect cell, on an atom, so that state might gain up to some tenths of an eV by relaxing."], "on_the_method": {"known_error": "Only two deep acceptors' levels were checked, which were 0.06 and 0.13 eV deeper than measured."}}, "run_times": {"this_property": ["Our DFT code, r²SCAN single point (23 atoms, 3×3×3 k-mesh): 10 s on 4 vCPUs (AMD EPYC).", "Our DFT code, HSE06 single point with band energies (23 atoms, 3×3×3 k-mesh, bands at 5 k-points): 2.1 min on 16 vCPUs (AMD EPYC).", "Our DFT code, r²SCAN single point with band energies (23 atoms, 75 k-points, bands at 4 k-points): 17 s on 4 vCPUs (AMD EPYC).", "Our DFT code, r²SCAN DFPT Γ-point phonons, permittivity and Born charges with their ground state (23 atoms, 75 k-points, further k-points of its own for the field's response): 71 s on 16 vCPUs (AMD EPYC).", "pydefect, finite-size charge corrections, 10 runs: 2 to 3 s each on 4 vCPUs (AMD EPYC), summing to 26 s.", "Its runs, timed or not, include those on the perfect crystal, and the semilocal search for the defect's structures."]}}